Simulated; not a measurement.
{"formula": "In2Si2O7", "space_group": "Fd-3m", "property": "surface energy and band edges", "of": {"face": "(1 1 0)", "terminations": ["2 O, with InSi at 0.36 Å beneath it as cut", "InSiO3, with 2 O at 1.31 Å beneath it as cut"]}, "method": {"name": "r²SCAN on a slab", "program": "dft"}, "notes": ["The cut breaks 12.7 In–O (2.04 to 2.37 Å) and 9.5 Si–O (1.80 Å) bonds per nm², for the two new faces together.", "The slab's two sides differ, so its energy and stress are their means, and any pair of numbers is in the order of the terminations.", "The slab is bare and stoichiometric. A learned potential (PET-OMat) chose its cut.", "The remaining notes are on the crystal's structure and ground state.", "A real form can lie above another if it is made at high pressure or temperature. DFT can also misrank two forms, as r²SCAN puts rutile above anatase, and hcp Co above bcc.", "The gap in r²SCAN is typically 20 to 30% too narrow, by our tests."], "caution": "Some of these results are doubtful; see the notes after them.", "structure": {"origin_choice": 2, "cell": {"a": 9.432}, "sites": [["In", "16c", 0, 0, 0], ["Si", "16d", 0.5, 0.5, 0.5], ["O", "8a", 0.125, 0.125, 0.125], ["O", "48f", 0.4289, 0.125, 0.125]], "relaxed_in": "r²SCAN", "starting_structure": "a measured one from the Crystallography Open Database", "slab": {"atoms": 132, "thickness_A": 20.0, "surface_cell": {"a": 6.67, "b": 9.43, "gamma": 90.0}}}, "values": {"mean_surface_energy_J_per_m2": null, "ionisation_energy_eV": null, "electron_affinity_eV": null}, "ground_state": {"method": "r²SCAN", "program": "dft", "energy_above_hull_meV_per_atom": 113, "magnetic_order": "none"}, "notes_on_the_results": {"notes": ["As cut, the slab has an electric field inside, from a polar cut or from charge that passes between its sides, and it wasn't relaxed. Another termination of this face needn't have one. Such a field tilts a slab's levels, and makes its energy depend on its thickness. So its figures are unreliable, and none is given as a value.", "The remaining notes are on the crystal's structure and ground state.", "The crystal lies 113 meV per atom above another structure of this formula, a measured one (COD 8101227) in space group C2/m."], "on_the_method": {"known_error": "None applies, since it gives no value."}}, "run_times": {"this_property": ["The learned potential PET-OMat, first guess at the structure, which DFT may not use (22 atoms): 13 s on 4 vCPUs (AMD EPYC).", "The learned potential PET-OMat, screening and relaxations of candidate slabs, 6 runs: from 93 s (at most 128 atoms, 1 face) to 4.5 min (at most 128 atoms, 6 faces) on 16 vCPUs (AMD EPYC), summing to 17 min.", "r²SCAN single point, 18 runs: from 9 s (22 atoms, 78 k-points) to 12 min (198 atoms, 36 k-points, cell with vacuum) on 16 vCPUs (AMD EPYC), summing to 50 min.", "r²SCAN single point, 5 runs: from 8 s (22 atoms, 81 k-points) to 50 s (66 atoms, 9 k-points, cell with vacuum) on 4 vCPUs (AMD EPYC), summing to 1.8 min.", "r²SCAN relaxation in a fixed cell, 2 runs (6 k-points, cell with vacuum): 47 s (88 atoms, 7 steps) and 2.0 min (132 atoms, 9 steps) on 16 vCPUs (AMD EPYC).", "r²SCAN single point with band energies (132 atoms, 9 k-points, bands at 14 k-points, cell with vacuum): 2.0 min on 16 vCPUs (AMD EPYC).", "r²SCAN single point with band energies, 2 runs (22 atoms, bands at 1 k-point): 5 s (3×3×3 k-mesh) and 7 s (4×4×4 k-mesh) on 4 vCPUs (AMD EPYC).", "HSE06 single point with band energies (22 atoms, 4×4×4 k-mesh, bands at 1 k-point): 25 s on 16 vCPUs (AMD EPYC).", "HSE06 single point (88 atoms, 4 k-points, cell with vacuum): 22 min on 16 vCPUs (AMD EPYC).", "Together these used 25 vCPU-hours.", "These runs were for 6 cuts of its faces together."]}}